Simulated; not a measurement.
{"formula": "CoPd3Cu", "space_group": "C2/m", "property": "magnetic moments under pressure", "method": {"name": "r²SCAN, from cells of slightly less and more volume with the shape and atoms relaxed, at 0 K", "program": "dft", "known_error": "In our tests of r²SCAN on three strongly magnetic metals, the net moment's fall with pressure was within 12% of the measured one in two of them, but three times too small in YFe₂, and in 29 crystals whose d ln m/d ln V was 1 or more, another meta-GGA found no magnetic order in half, and typically differed by a factor of two in the rest."}, "notes": ["The remaining notes are on the crystal's structure and ground state.", "r²SCAN puts the magnetic metals Cr, Fe and Co too low in energy beside many of their compounds, so one that has been made can seem unstable, most of all where that element is among its competing phases.", "r²SCAN can give a metal moments that are too large, or that the real one lacks, and can choose the wrong order."], "caution": "Some of these results are doubtful; see the notes after them.", "structure": {"cell": {"a": 16.679, "b": 2.786, "c": 5.964, "beta": 100.58}, "sites": [["Co", "4i", 0.1974, 0, 0.3902], ["Pd", "4i", 0.2087, 0, 0.8199], ["Pd", "4i", 0.3907, 0, 0.938], ["Pd", "4i", 0.4129, 0, 0.4608], ["Cu", "4i", -0.0015, 0, 0.2164]], "relaxed_in": "r²SCAN", "starting_structure": "a calculated one from the Alexandria database"}, "values": {"log_moment_slope_with_log_volume": -0.06, "hydrostatic_bulk_modulus_GPa": 172}, "ground_state": {"method": "r²SCAN", "program": "dft", "energy_above_hull_meV_per_atom": 31, "magnetic_order": "ferromagnetic"}, "notes_on_the_results": {"notes": ["With 2% less and more volume (steps of 0.02 in ln V), and the shape and atoms relaxed, in the same magnetic order, the pressure changes by +3.63 and −3.27 GPa, which is a bulk modulus of 172 GPa. Each 1% of volume changes a by 0.39%, b by 0.30% and c by 0.32%, and the angles too.", "The integral of the spin density's size, which is 0.63 μB per atom, changes by +0.16% when squeezed and by −0.09% when stretched, so d ln m/d ln V is −0.06. The net moment changes by 0.000 and +0.001 μB per formula unit.", "Its elastic constants didn't settle whether the structure is mechanically stable, and these results are for it with its symmetry kept."]}, "run_times": {"this_property": ["r²SCAN relaxation in a fixed cell, 9 runs (10 atoms, 756 k-points, spin-polarised): from 66 s (2 steps) to 4.4 min (4 steps) on 16 vCPUs (Intel Xeon), summing to 22 min."]}}